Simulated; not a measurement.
{"step": "CH3N* → CH2N* + H*", "face": "δ-Ni₂Si(100)", "about": "Part of a network of reactions for the thermal atomic layer deposition of Ni2Si on itself. The slab was cut from the crystal at rev-vdW-DF2's lattice (a = 5.016, b = 3.715, c = 7.040 Å), and is 6.9 Å thick, with its lowest 44% of atoms held and Ni outermost. In rev-vdW-DF2 it had the lowest surface energy, by only 1 to 3%, of 57 endings of 9 low-index faces that aren't polar, each in its smallest cell, at chemical potentials midway between those of the film's equilibria with its two neighbouring solids. In rev-vdW-DF2's tests of this slab with Cl, CO and an adatom, a finer k-mesh than the energies' moved an energy of adsorption by up to 0.007 eV (0.5%), a wider cell (where the site was the same) by 0.009 eV (0.7%), and more held layers by 0.07 eV (5.0%), where the percentages are of those energies' mean size. The film is taken to be this form of the crystal, though it may grow in another, or be amorphous.", "method": "Plane-wave PAW DFT in our DFT code. rev-vdW-DF2 made the structures and vibrations, from starts that learned potentials proposed, and r²SCAN+rVV10, optB88-vdW and RPBE are single points on those structures. optB88-vdW is close kin to rev-vdW-DF2, so their agreement shows little, and RPBE has no dispersion, so it binds large fragments too weakly. A star marks what is adsorbed. Each fragment is alone in its cell on a clean face, where a film that grows is crowded and rough. Energies are electronic, with no zero-point energy unless they say so. The slab is Ni48Si24, with its lowest 32 atoms held, in a cell of 1.05 nm² by 22.5 Å, with a dipole correction. Its k-mesh is 2×2 shifted for structures and 3×3 for energies, which are extrapolated from a Gaussian smearing of 0.2 eV. Each energy had a search for lower electronic states. rev-vdW-DF2's also tested for a magnet, and the other methods have spin only where it found one. Wavenumbers are with the slab held still, so by the reduced mass the stretch of a bond to one of its atoms is too low, by up to about half where that atom is much the lighter. Reactants and products are each at their lowest found, and apart, from runs that aren't among those timed here. Atoms count as bonded within 1.22 times the sum of their covalent radii plus 0.1 Å, and hollows of different stacking aren't told apart.", "search": "The learned potential PET-MAD began 18 scans and 40 guesses with the bonds half made, and refined the lowest, which it also tried at 24 other places. Another learned potential climbed from 32 copies of the lowest tops. DFT tried 3 of the lowest paths, and a lower one may exist. Moves between sites and conformers are taken to be faster than the step. One calculator jumped between all these structures, which is the likely cause of any warning on its trajectory's energy.", "known_errors": ["Against 15 barriers of small molecules on Ru, Rh, Ir and NiAl, derived from measurements (three are those of functionals that match molecular beams, one of them RPBE), the mean absolute error was 0.41 eV (46% of the mean size) in rev-vdW-DF2, 0.50 (55%) in r²SCAN+rVV10, 0.35 (39%) in optB88-vdW and 0.16 (18%) in RPBE. On average rev-vdW-DF2 put the 7 from the gas 0.56 eV (77%) too low, the 5 splittings on the surface 0.29 eV (31%) too low and the 3 recombinations 0.28 eV (22%) too high. In rev-vdW-DF2, 29 differences between them of over 0.2 eV (0.87 on average) were 58% off, and 86% had the right sign. So rev-vdW-DF2 missed our pass mark (0.2 eV and 25%, with differences under 50% off and 85% right in sign). RPBE met it. Trends between faces are barely tested. No measured case had a halogen, a precursor or a large ligand, or was on Mo or a silicide.", "A random 162 steps were searched again on PET-MAD alone, about three times as hard and from another seed. In rev-vdW-DF2 its top was over 0.1 eV lower (about 14% of a typical barrier) in 24, and that much higher in 11. Only 10 of the lower ones were converged saddles that lead to the products, and those were at most 0.5 eV lower.", "As a test of the program alone, VASP made r²SCAN+rVV10 single points on the same structures for 1099 steps of smaller fragments without spin. Its barriers differed from our DFT code's by a mean 0.004 eV (0.6% of their mean size), and by at most 0.03."], "outcome": "The top is a saddle that was converged on DFT's forces, with a negative curvature along its mode. DFT relaxations from its two sides gave the structures before and after it. Those could stop at 0.05 eV/Å, so either may be a shelf and no true minimum.", "top_above_the_reactants_eV": {"rev-vdW-DF2": 0.71, "r²SCAN+rVV10": 0.67, "optB88-vdW": 0.79, "RPBE": 0.83, "range": "0.16 eV, 21% of their mean size (0.12 eV without RPBE)"}, "reaction_energy_eV": {"rev-vdW-DF2": 0.29, "r²SCAN+rVV10": 0.29, "optB88-vdW": 0.33, "RPBE": 0.28, "range": "0.05 eV, 17% of their mean size (0.04 eV without RPBE)", "signs": "agree"}, "rates": {"about": "By transition-state theory, at kT/h over the highest in free energy of the top and the two sides, with no tunnelling, diffusion or count of equivalent paths. Where two fragments meet, a constant is per site, and is to be multiplied by both coverages. The adsorbate's atoms vibrate harmonically on a rigid slab, with imaginary modes and those under 50 cm⁻¹ raised to that, which understates the entropy of what is loosely bound.", "°C": [200, 300, 400], "forward": {"rev-vdW-DF2_zero_point_change_to_the_top_eV": -0.14, "rev-vdW-DF2_prefactor_over_the_top_at_300_°C_per_s": "2.9e+12", "log10_rate_constant_per_s": {"rev-vdW-DF2": [6.3, 7.4, 8.2], "r²SCAN+rVV10": [6.8, 7.8, 8.5], "optB88-vdW": [5.5, 6.7, 7.6], "RPBE": [5.1, 6.4, 7.4], "range": [1.7, 1.4, 1.1], "range_without_RPBE": [1.3, 1.1, 0.9]}}, "backward": {"rev-vdW-DF2_zero_point_change_to_the_top_eV": 0.01, "rev-vdW-DF2_prefactor_over_the_top_at_300_°C_per_s": "1.8e+12", "log10_rate_constant_per_s": {"rev-vdW-DF2": [7.6, 8.4, 9.0], "r²SCAN+rVV10": [8.1, 8.8, 9.3], "optB88-vdW": [7.2, 8.1, 8.7], "RPBE": [6.4, 7.4, 8.1], "range": [1.7, 1.4, 1.2], "range_without_RPBE": [0.9, 0.7, 0.6]}}}, "in_rev-vdW-DF2": {"apart": {"CH3N*": "N to 2 Ni and 1 Si", "CH2N*": "N to 1 Ni and 1 Si", "H*": "H to 2 Ni"}, "along_the_path": {"before": {"eV_against_the_top_on_the_structures_mesh": -0.7, "parting_C1–H3_Å": 1.1, "bonded": "N to 2 Ni and 1 Si"}, "top": {"eV_against_the_top_on_the_structures_mesh": 0.0, "parting_C1–H3_Å": 1.69, "bonded": "C to 1 Ni; H to 1 Ni; N to 2 Ni and 1 Si"}, "after": {"eV_against_the_top_on_the_structures_mesh": -0.26, "parting_C1–H3_Å": 2.62, "bonded": "C to 1 Ni; H to 1 Ni and 1 Si; N to 2 Ni and 1 Si"}}, "at_the_top": {"bonds_to_the_slab_Å": {"C1–Ni(s)": [2.04], "H3–Ni(s)": [1.51], "N5–Si(s)": [1.79], "N5–Ni(s)": [1.9, 2.0]}, "own_bonds_Å": {"C1–H2": 1.1, "C1–H4": 1.09, "C1–N5": 1.38}, "bader_charge_e": -1.01, "bader_charges_e": {"C1": 0.38, "H2": 0.06, "H3": -0.07, "H4": 0.06, "N5": -1.44}, "work_function_eV": {"clean": 4.95, "with_it": 4.48}, "d_band_centre_of_the_bonded_atoms_when_clean_eV": -1.48, "largest_move_of_a_slab_atom_Å": 0.37, "wavenumbers_cm-1": "667i 161 267 329 434 462 487 879 1081 1136 1227 1442 1861 2976 3061", "structure_Å": "C1 0.00 0.00 1.93; H2 -0.98 0.10 2.42; H3 -0.21 -1.62 1.50; H4 0.84 -0.24 2.60; N5 0.28 0.85 0.89; Ni(s) -0.08 -0.97 0.14; Si(s) -0.70 1.46 -0.49; Ni(s) 1.70 0.94 -0.37"}}, "run_times": ["a search for a fragment's poses with the learned potential PET-MAD (77 atoms): 148 s on 16 vCPUs (AMD EPYC).", "a search for a step's saddles with the learned potential PET-MAD (77 atoms): 836 s on 16 vCPUs (AMD EPYC).", "rev-vdW-DF2 search for a saddle and its ends in our DFT code, with the learned potential PET-MAD choosing the steps (77 atoms): 667 s on 16 vCPUs (AMD EPYC).", "rev-vdW-DF2 relaxation of a slab in our DFT code (72 atoms): 23 s on 16 vCPUs (AMD EPYC).", "rev-vdW-DF2 single point on a slab in our DFT code, with a search for lower electronic states, 3 runs (72 to 77 atoms): 21 to 409 s each on 16 vCPUs (AMD EPYC, Intel Xeon).", "r²SCAN+rVV10 single point on a slab in our DFT code, with a search for lower electronic states, 2 runs (72 to 77 atoms): 89 to 142 s each on 16 vCPUs (AMD EPYC).", "optB88-vdW single point on a slab in our DFT code, with a search for lower electronic states, 2 runs (72 to 77 atoms): 32 to 196 s each on 16 vCPUs (AMD EPYC, Intel Xeon).", "RPBE single point on a slab in our DFT code, with a search for lower electronic states, 2 runs (72 to 77 atoms): 26 to 37 s each on 16 vCPUs (AMD EPYC).", "searches for saddles and their ends with a learned potential, and not DFT (77 atoms): 20 s on one shared H100.", "rev-vdW-DF2 force constants of an adsorbate by finite differences in our DFT code (77 atoms): 394 s on 16 vCPUs (AMD EPYC)."]}